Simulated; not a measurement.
{"formula": "CaLa2Se4", "space_group": "I-42d", "property": "lattice thermal conductivity", "of": {"temperature_K": 300}, "method": {"name": "the phonons' Boltzmann equation with three-phonon, four-phonon and isotope scattering, and wave-like tunnelling between branches, on forces from r²SCAN+rVV10", "program": "The DFT code, phono3py 4.13 and FourPhonon 1.3, with our own scripts for the force constants", "known_error": "In our test of r²SCAN near 300 K on 44 crystals that are bonded in three dimensions, it lay typically 13% above single crystals' measured values and 50% above polycrystals', and one in ten was off by a factor of 2."}, "notes": ["The crystal is taken as perfectly ordered, and any mixing of its elements on one kind of site, as in a solid solution, would usually lower the conductivity, and greatly if their masses differ widely.", "The conductivity is a mean over directions, for the perfect lattice as it is at 0 K, whether or not that survives to this temperature.", "The force constants were fitted to the forces in 100 randomly displaced supercells, with Born charges found by perturbation theory with r²SCAN.", "The strongest bonds set the cubic forces' share, which says little of a loosely held atom.", "The carriers' medians are weighted by the heat that each mode carries, and that of the free path needn't be the product of the other two. These medians follow whichever modes still carry the heat, so more scattering can raise them.", "Branches are counted from the lowest at each wavevector.", "The phonons' mesh has 490 wavevectors, and a listed mode's share of the heat is that of all its equivalent wavevectors together. The modes nearest Γ also stand for the longer waves that the mesh misses, so their shares, and those of the lowest frequencies, depend on the mesh.", "Tunnelling between branches is in the conductivity, and is left out of the shares of the heat and of the medians.", "Wavevectors q are in the reciprocal axes of the conventional cell.", "The remaining notes are on the crystal's structure and ground state.", "The gap in r²SCAN+rVV10 is typically 20 to 30% too narrow, by our tests."], "values": {"conductivity_W_per_m_K": 1.5, "conductivity_by_axis_W_per_m_K": {"a": 1.5, "b": 1.5, "c": 1.5}, "isotopically_pure_conductivity_W_per_m_K": 1.5, "conductivity_in_100_nm_grains_W_per_m_K": 1.3, "conductivity_by_axis_within_one_100_nm_grain_W_per_m_K": {"a": 1.2, "b": 1.2, "c": 1.3}, "frequency_below_which_heat_is_carried_in_100_nm_grains_cm-1": {"50%": 51, "90%": 137}, "percent_of_heat_by_the_lowest_three_branches_in_100_nm_grains": 63, "lattice_thermal_diffusivity_mm2_per_s": 0.98, "isochoric_heat_capacity_MJ_per_m3_K": 1.53, "heat_carriers": {"median_free_path_nm": 13, "median_speed_km_per_s": 2.1, "median_lifetime_ps": 5.4, "percent_of_heat_capacity_that_carries_half_the_heat": 1.3}, "frequency_below_which_heat_is_carried_cm-1": {"50%": 46, "90%": 134}, "percent_of_heat_by_frequency_cm-1": {"0 to 20": 13, "20 to 40": 29, "40 to 60": 24, "60 to 80": 9, "80 to 100": 7, "100 to 120": 5, "120 to 140": 6, "140 to 160": 3, "over 160": 4}, "percent_of_heat_by_branch": {"1": 24, "2": 23, "3": 22, "4": 2, "5": 1, "6": 1, "7 to 42": 26}, "modes_that_carry_the_most_heat": [{"branch": 3, "at": "q = (1/7, 0, 0)", "equivalent_wavevectors": 4, "frequency_cm-1": 25, "speed_km_per_s": 4.5, "lifetime_ps": 17, "percent_of_heat": 3.8}, {"branch": 2, "at": "q = (1/7, 0, 0)", "equivalent_wavevectors": 4, "frequency_cm-1": 12, "speed_km_per_s": 2.1, "lifetime_ps": 62, "percent_of_heat": 3.2}, {"branch": 3, "at": "q = (1/7, 0, 1/5)", "equivalent_wavevectors": 8, "frequency_cm-1": 38, "speed_km_per_s": 4.0, "lifetime_ps": 7.5, "percent_of_heat": 3.1}, {"branch": 1, "at": "q = (1/7, 0, 0)", "equivalent_wavevectors": 4, "frequency_cm-1": 11, "speed_km_per_s": 2.2, "lifetime_ps": 55, "percent_of_heat": 2.9}, {"branch": 3, "at": "q = (2/7, 1/7, 1/5)", "equivalent_wavevectors": 16, "frequency_cm-1": 57, "speed_km_per_s": 3.7, "lifetime_ps": 5.4, "percent_of_heat": 2.5}, {"branch": 1, "at": "q = (1/7, 0, 1/5)", "equivalent_wavevectors": 8, "frequency_cm-1": 20, "speed_km_per_s": 2.1, "lifetime_ps": 21, "percent_of_heat": 2.4}, {"branch": 3, "at": "q = (1/7, 1/7, 1/5)", "equivalent_wavevectors": 8, "frequency_cm-1": 43, "speed_km_per_s": 3.9, "lifetime_ps": 7.2, "percent_of_heat": 2.3}, {"branch": 3, "at": "q = (1/7, 1/7, 0)", "equivalent_wavevectors": 4, "frequency_cm-1": 32, "speed_km_per_s": 4.1, "lifetime_ps": 13, "percent_of_heat": 2.2}], "heat_capacity_weighted_anharmonic_linewidth_percent_of_frequency": 1.7, "cubic_forces_at_classical_thermal_displacements_percent_of_harmonic": 16, "four_phonon_percent_of_heat_carrying_phonons_scattering": 9, "tunnelling_percent_of_conductivity": 15}, "structure": {"cell": {"a": 8.986, "c": 9.066}, "sites": [["Ca", "4a", 0, 0, 0], ["La", "8d", 0.3713, 0.25, 0.125], ["Se", "16e", 0.073, 0.18, 0.3025]], "relaxed_in": "r²SCAN+rVV10", "starting_structure": "a calculated one, made by putting other elements into a structure from the Materials Project or the Crystallography Open Database and relaxing it with the learned potential PET-OMat"}, "ground_state": {"method": "r²SCAN+rVV10", "program": "dft", "energy_above_hull_meV_per_atom": 6, "magnetic_order": "none"}, "notes_on_the_results": {"notes": ["The conductivity would be 9% higher without four-phonon scattering, and unchanged in the relaxation-time approximation.", "Our own correction for the longest sound waves, which phono3py's mesh samples poorly, gives 10% of the conductivity.", "The grains' walls are taken to scatter every phonon. The conductivity in grains includes 0.22 W/(m K) of tunnelling, which was calculated again with the walls' scattering added to the modes' widths. The values by axis within one grain include tunnelling.", "Tunnelling isn't calculated again for the mean values without four-phonon scattering and with one isotope of each element, but is held at 0.22 W/(m K).", "By the fitted force constants, the lowest optical mode at Γ is 78 cm⁻¹, with 55% of its kinetic energy on La, 25% on Ca and 20% on Se; and the lowest mode of the waves that double the cell, at q = (1/2, 0, 1/2), is 49 cm⁻¹, moving the atoms mostly perpendicular to c, with 54% of its kinetic energy on La and 43% on Se. A mode can be low because its atoms are heavy, so these shares needn't show which atom is held most loosely.", "A separate calculation of its harmonic spectrum, by frozen waves, found no imaginary mode at its own wavevectors."]}, "run_times": {"this_property": ["Drawing of randomly displaced supercells: 2 s on 4 vCPUs (AMD EPYC).", "r²SCAN+rVV10 single point, 104 runs: from 14 s (42 atoms, 2×2×2 k-mesh) to 66 s (70 atoms, 12 k-points) on 16 vCPUs, summing to 50 min.", "r²SCAN DFPT permittivity and Born charges with their ground state (14 atoms, 45 k-points, further k-points of its own for the field's response): 37 s on 16 vCPUs (AMD EPYC).", "phono3py and FourPhonon, phonon Boltzmann transport with three-phonon scattering and randomly sampled four-phonon processes, after a fit of force constants to given forces (14 atoms, 490 three-phonon q-points): 2.7 min on 16 vCPUs (Intel Xeon).", "Together these used 14 vCPU-hours."]}}